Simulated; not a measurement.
{"formula": "La2MgZrO6", "space_group": "P2_1/c", "property": "elastic stiffness", "method": {"name": "r²SCAN, from the stresses under strains of about 1% with the atoms relaxed, at 0 K", "program": "dft", "known_error": "In our tests of r²SCAN on semiconductors and insulators without moments, the bulk modulus was typically 6% from the measured one (167 crystals), and the shear modulus 4%, mostly too high (57)."}, "notes": ["The constants are the independent ones, in Voigt's notation, with x along a and y in the plane of a and b.", "The first three moduli are a polycrystal's, as Hill's means of Reuss's and Voigt's bounds, and they give the sound speeds and the Debye temperature. The hydrostatic bulk modulus is a single crystal's, in the limit of zero pressure. The minimum conductivity is Cahill's estimate of what vibrations alone would carry in the same solid fully disordered, at high temperature, and isn't the crystal's.", "An elastically stable crystal can still have unstable vibrations.", "The remaining notes are on the crystal's structure and ground state.", "The gap in r²SCAN is typically 20 to 30% too narrow, by our tests."], "structure": {"cell": {"a": 5.671, "b": 5.784, "c": 9.856, "beta": 124.85}, "sites": [["La", "4e", 0.2377, 0.0435, 0.7488], ["Mg", "2a", 0, 0, 0], ["Zr", "2d", 0.5, 0, 0.5], ["O", "4e", 0.1548, 0.2035, 0.4498], ["O", "4e", 0.2432, 0.7061, 0.4471], ["O", "4e", 0.348, 0.0315, 0.2507]], "relaxed_in": "r²SCAN", "starting_structure": "a calculated one from the Alexandria database"}, "values": {"bulk_modulus_GPa": 148, "shear_modulus_GPa": 77.2, "young_modulus_GPa": 197, "poisson_ratio": 0.28, "elastically_stable": true, "elastic_constants_GPa": {"C11": 272, "C12": 103, "C13": 106, "C22": 225, "C23": 98.2, "C33": 231, "C44": 95.8, "C55": 83.8, "C66": 70.6, "C15": 2.1, "C25": 2.5, "C35": -6.9, "C46": 5.6}, "density_g_per_cm3": 6.13, "hydrostatic_bulk_modulus_GPa": 148, "bulk_modulus_bounds_GPa": [148, 149], "shear_modulus_bounds_GPa": [76.2, 78.1], "universal_anisotropy_index": 0.13, "bulk_over_shear_modulus": 1.92, "young_moduli_along_x_y_z_GPa": [205, 168, 171], "linear_compressibilities_along_x_y_z_per_TPa": [1.76, 2.57, 2.44], "longitudinal_sound_speed_km_per_s": 6.41, "transverse_sound_speed_km_per_s": 3.55, "mean_sound_speed_km_per_s": 3.95, "debye_temperature_K": 497, "minimum_lattice_thermal_conductivity_W_per_m_K": 1.3}, "ground_state": {"method": "r²SCAN", "program": "dft", "energy_above_hull_meV_per_atom": 4, "magnetic_order": "none"}, "run_times": {"this_property": ["r²SCAN relaxation in a fixed cell for the elastic constants, 9 runs (20 atoms, 72 k-points): from 13 s to 33 s (both of those: 4 steps) on 16 vCPUs (AMD EPYC), summing to 3.1 min."]}}